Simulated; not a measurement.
{"film": "amorphous InGaZnO₄ (cooled at 3 K/ps)", "defect": "an oxygen vacancy", "method": "Plane-wave PAW DFT in VASP 6.6.1, with the potentials In_d, Ga_d_GW, Zn, O and H, at 450 eV, in a periodic amorphous cell of about 72 metal atoms, made self-consistent at the one k-point (¼, ¼, ¼). Each run begins with a rough one in PBEsol, which in a charged cell gives a BRMIX warning, as it starts from neutral atoms. Every run is a single point at a structure that r²SCAN relaxed in our DFT code, in a cell that a learned potential had quenched. A defect's structure is a minimum from a search about one site. It needn't be the lowest there, nor its charge the stable one. The cell has one defect for about 100 O, and a uniform background cancels any charge. Its O are matched to the perfect film's by the least movement, which also names any vacant site, and a distance from the defect is from the nearest of that site and its H. r²SCAN and LAK are meta-GGAs, and HSE06 is a screened hybrid. A shift is a core electron's binding energy, as XPS sees it, less its element's mean in the perfect cell. An initial-state shift has no hole, and is that of the depth of r²SCAN's 1s level, for the metals too. A shift with the hole comes from the cost in total energy of taking an electron from one atom's O 1s, In 3d, Ga 2p or Zn 2p shell and out of the cell, while the valence electrons relax, without spin, and the atoms and the other core electrons are held. That cost less the 1s level's depth is set against its mean over eight O, or two atoms of that metal, drawn at random from the perfect cell, and the difference is added to the initial-state shift. A defect's cell is aligned with the perfect one on the levels of the half of the atoms that lie furthest from the defect. The atoms described are any hydroxyl's O, the nearest metal to any H on metal and, where electrons are trapped, the nearby metal or pair of metals whose spheres gain most s electrons in r²SCAN. Beside an H, those must also match the metals that hold the electrons in our DFT code. If that leaves no O or no metal, the most changed one is added, which is that within 4 Å whose 1s level the defect moves most, up or down. In, Ga and Zn count as bonded to O within 2.65, 2.35 and 2.5 Å, and to H within 2.45, 2.2 and 2.25, and H to O within 1.3.", "film's_making": "The film is modelled by 8 cubic, periodic and stoichiometric cells of 168 atoms, with no surface and no hydrogen of their own. A learned potential cooled each from a melt, at 3 K/ps from 1,900 to 700 K, at no pressure. r²SCAN relaxed the cells to zero pressure, though a cube keeps a shear stress of about 1 GPa, and aged them: it put a vacancy (neutral, and +2) or a proton at each O, or a hydride beside each metal atom, relaxed, undid that and relaxed again, and kept any form that was over 0.04 eV lower with no O–O or metal–metal bond. A wider search can still find lower ones. A sputtered or ALD film isn't made so, and its structure may differ.", "known_errors": "An initial-state shift can have the wrong sign beside a defect: in our first 450 or so defects, r²SCAN's hole added 0.4 to 1.0 eV at a hydroxyl, and took 0.3 to 1.0 eV from a metal with trapped electrons, 0.2 ± 0.1 from a hydride's metal and 0.1 ± 0.2 from an O beside a vacancy. Beside a charged defect that was alone, with no free carriers, the shifts would be roughly 0.2 eV higher for each positive charge and lower for each negative one, which can be 100% of them, and that isn't added. The few drawn atoms leave the zero of the shifts with a hole unsure by about 0.04 eV, or 8% of a shift of 0.5 eV. In five defects' cells, a cutoff of 600 eV or four k-points moved r²SCAN's shifts by at most 0.01 eV, or 2% of their mean size. Between gases, such shifts were within about 5% of those of PySCF with all electrons, though each metal had only two or three gases. No larger cell was tried, and no second code has repeated a film.", "lab_check": "Against hydroxyls' measured O 1s shifts in eight crystalline hydroxides and oxyhydroxides, r²SCAN's were 14% (0.16 eV) off on average, mostly too small, which passes our bar of 25%. LAK's and HSE06's were 12% off. In amorphous InGaZnO₄, ZnGa₂O₄ and ZnAl₂O₄, seven separations of O 1s from a metal's line, less the same in that metal's own oxide, were 92% (0.23 eV) off in r²SCAN, which misses that bar, though the sources themselves scatter by 0.1 to 0.3 eV. The shifts of metal–metal bonds in GaSe and InSe had the right sign and were 33% too small, but are too few for a test. No shift at a vacancy or a hydride was checked.", "series": "XPS shifts: oxygen vacancies in amorphous InGaZnO₄ (cooled at 3 K/ps)", "cell": {"name": "cell 2, site 92", "atoms_with_no_defect": "In24 Ga24 Zn24 O96", "side_Å": 12.95, "film's_density_g/cm³": 5.88}, "charge": "0", "metals_about_the_vacant_site_in_the_perfect_film": "In2Zn", "atoms_within_4_Å_of_the_defect_or_described_below,_by_their_numbers_in_this_cell,_xyz_in_Å": "the vacant site: 0.00 0.00 0.00; In 23: -0.05 -1.26 -1.26; In 0: -1.08 -0.62 1.44; Zn 56: -0.15 2.03 0.08; O 147: 0.74 1.04 -1.60; O 83: 0.20 1.57 1.95; Ga 25: 2.43 1.43 -0.94; O 87: -2.63 0.94 1.15; O 115: 0.40 -1.07 2.93; O 86: 1.97 -1.74 -1.73; O 107: 3.19 0.11 0.24; O 142: -2.82 -1.67 0.53; O 139: -1.72 2.73 -0.79; Zn 48: 1.49 0.53 2.96; O 72: 1.73 2.98 -0.06; Ga 45: 3.03 -1.74 -0.27; O 96: -1.00 -1.60 -3.05; Ga 44: -3.67 -0.10 -0.04; O 155: -0.92 -3.54 -0.66; O 85: -3.46 -0.30 -1.84", "atoms": [{"line": "O 1s of atom 142", "is": "the most changed O within 4 Å", "neighbours_(and_how_many_O_each_metal_has)": "Ga at 1.83 Å (4 O), Ga at 1.87 Å (5 O), In at 2.22 Å (5 O)", "from_the_defect_Å": 3.32, "in_the_perfect_film": "Ga at 1.84 Å (4 O), Ga at 1.85 Å (4 O), In at 2.15 Å (6 O)", "moved_from_there_Å": 0.41, "initial-state_shift_in_r²SCAN_eV": -0.58, "of_which_the_change_from_the_perfect_film_eV": -0.51, "shift_with_the_hole_eV": {"r²SCAN": -0.58, "LAK": -0.6, "HSE06": -0.63}}, {"line": "In 3d of atom 23", "is": "a metal with a share of the trapped electrons", "neighbours": "O at 2.06, 2.12, 2.46 and 2.51 Å; nearest metal In at 2.96 Å", "from_the_defect_Å": 1.78, "in_the_perfect_film": "O at 2.01, 2.03, 2.06 and 2.12 Å; nearest metal Ga at 3.32 Å", "moved_from_there_Å": 0.85, "s_electrons_gained_in_r²SCAN": 0.1, "initial-state_shift_in_r²SCAN_eV": 0.27, "of_which_the_change_from_the_perfect_film_eV": 0.33, "shift_with_the_hole_eV": {"r²SCAN": -0.36, "LAK": -0.36, "HSE06": -0.41}}, {"line": "In 3d of atom 0", "is": "a metal with a share of the trapped electrons", "neighbours": "O at 2.15, 2.21, 2.22, 2.28 and 2.59 Å; nearest metal In at 2.96 Å", "from_the_defect_Å": 1.9, "in_the_perfect_film": "O at 2.05, 2.11, 2.15, 2.19, 2.21 and 2.56 Å; nearest metal Ga at 2.96 Å", "moved_from_there_Å": 0.2, "s_electrons_gained_in_r²SCAN": 0.08, "initial-state_shift_in_r²SCAN_eV": 0.48, "of_which_the_change_from_the_perfect_film_eV": 0.39, "shift_with_the_hole_eV": {"r²SCAN": -0.1, "LAK": -0.08, "HSE06": -0.16}}], "other_atoms_within_4_Å": {"columns": "the atom (and its neighbours), its distance from the defect in Å, its initial-state shift in r²SCAN, and the change in that from the perfect film, in eV", "rows": ["Zn 56 (4 O) 2.04 0.45 0.54", "O 147 (In2GaZn, was In2Ga) 2.05 0.25 0.37", "O 83 (In2Zn2) 2.51 -0.06 0.25", "Ga 25 (4 O) 2.97 0.51 0.29", "O 87 (In3Ga) 3.02 0.15 -0.09", "O 115 (In2Zn2) 3.14 0.21 -0.13", "O 86 (In2Ga) 3.15 -0.04 0.16", "O 107 (Ga3) 3.20 1.24 0.25", "O 139 (In3Zn) 3.32 -0.28 0.06", "Zn 48 (4 O) 3.35 0.30 -0.05", "O 72 (GaZn3) 3.44 0.57 -0.14", "Ga 45 (4 O) 3.51 0.38 0.38", "O 96 (In2Zn) 3.59 -0.55 -0.41", "Ga 44 (5 O, was 4 O) 3.67 -0.28 -0.12", "O 155 (In2Ga, was InGaZn) 3.72 -0.31 -0.21", "O 85 (InGaZn) 3.93 -0.51 -0.18"]}, "initial-state_shifts_in_r²SCAN_of_the_cell's_95_O": {"mean_change_from_the_perfect_film_of_the_12_within_4_Å_eV": -0.05, "greatest_eV": {"here": 1.24, "at_the_same_sites_in_the_perfect_film": 0.99}, "number_over_+0.8_eV": {"here": 3, "at_the_same_sites_in_the_perfect_film": 5}}, "mean_seconds_for_one_hole_on_16_vCPUs,_with_the_last_two_starting_from_r²SCAN's_orbitals": {"the start in PBEsol": 187, "r²SCAN": 331, "LAK": 404, "HSE06": 2064}, "run_times": ["r²SCAN ground state, with core levels and field gradients, in VASP, 2 runs (167 to 168 atoms): 473 to 777 s each on 16 vCPUs (AMD EPYC).", "single points with a core hole in r²SCAN, then LAK, then HSE06, in VASP, 3 runs (167 atoms): 2,380 to 3,633 s each on 16 vCPUs (AMD EPYC, Intel Xeon).", "LAK ground state, with core levels and field gradients, in VASP (167 atoms): 933 s on 16 vCPUs (AMD EPYC).", "HSE06 ground state, with core levels and field gradients, in VASP (167 atoms): 1,979 s on 16 vCPUs (Intel Xeon)."]}